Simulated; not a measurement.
{"formula": "MoS2", "space_group": "P6_3/mmc", "property": "point defect", "of": {"defect": "interstitial N"}, "method": {"name": "r²SCAN+rVV10 supercell at one k-point, searched from several starting structures in PBEsol, corrected for its size, and set against HSE06's band edges, with the energies of the states that are stable or nearly so from a larger supercell of 114 atoms", "program": "VASP 6.6.1, with our DFT code for the band edges and the permittivity, and pydefect 0.10.1 for the correction", "known_error": "This sort of defect wasn't checked systematically, but donors' levels deeper than 0.1 eV were 0.4 eV from measured ones on average, and anion vacancies' 0.6 eV; formation energies were 0.5 eV off for Schottky and Frenkel pairs, nearly all in halides, and a like calculation of neutral oxygen vacancies was 0.8 eV off; those tests had no larger supercell."}, "notes": ["Charges from +1 to −3 were calculated, in a supercell of 54 atoms whose images lie 9.5 Å apart. There, at one mean-value k-point, away from Γ, VASP relaxed 19 defect structures with PBEsol, and then, with r²SCAN+rVV10, the best at each charge that the defect held. A relaxation stops, often at its first step in the second functional, once it is predicted to gain under 4 meV more in the first or 8 meV in the second, and that gain is counted. One that runs out of steps may have up to 50 meV left. The size correction (after Kumagai and Oba) uses a static permittivity of 5.8 to 14.8 by axis.", "N₂ is taken as no richer than at 1000 K and 1 bar, and all else is at 0 K.", "Each charge's spin was chosen at a k-point that splits degenerate levels, and in PBEsol unless another came close there, so a higher one may be the true one. Only its likeliest places were calculated, so a lower one may have been missed. Only the nearest neighbours are listed, so longer bonds may be left out."], "caution": "Some of these results are doubtful; see the notes after them.", "values": {"host_band_gap_eV": 1.47, "stable_charges": [0, -1], "transition_levels": [{"charges": "0/-1", "above_valence_band_eV": 0.66, "below_conduction_band_eV": 0.81}], "formation_energy_with_fermi_level_at_valence_band_top_eV": {"+1": 3.6, "0": 3.5, "-1": 4.17}, "formation_energy_with_fermi_level_in_mid_gap_eV": 3.43, "growth_for_these_energies": {"favours_the_defect": "most", "chemical_potentials_from_elements_at_0_K_eV": {"N": -1.03}, "in_equilibrium_with": ["N₂ gas at 1000 K and 1 bar"]}, "unpaired_electrons": {"0": 1, "-1": 0}, "capture_of_a_carrier": {"charge_before": 0, "captures": "electron", "zero_phonon_line_eV": 0.81, "relaxation_energy_eV": 0.1, "mean_phonon_energy_meV": 30, "huang_rhys_factor": 3.4, "classical_barrier_to_nonradiative_capture_eV": 1.24, "emission_peak_if_radiative_eV": 0.71, "emission_width_at_300_K_eV": 0.18}}, "structure": {"cell": {"a": 3.173, "c": 12.435}, "sites": [["Mo", "2c", "1/3", "2/3", 0.25], ["S", "4f", "1/3", "2/3", 0.6249]], "relaxed_in": "r²SCAN+rVV10", "starting_structure": "a measured one from the Crystallography Open Database"}, "ground_state": {"method": "r²SCAN+rVV10", "program": "our DFT code", "energy_above_hull_meV_per_atom": 0, "magnetic_order": "none"}, "notes_on_the_results": {"notes": ["Aligned by the mean electrostatic potential, HSE06's valence-band top lies 0.28 eV below r²SCAN+rVV10's, and its conduction-band bottom 0.18 eV above r²SCAN+rVV10's, whose gap is 1.02 eV with the supercell's settings. Unless it is said below, a deep level stays put while those edges move, so its depth changes by that edge's shift.", "With r²SCAN+rVV10, VASP also relaxed the states that are stable or nearly so in a larger supercell, of 114 atoms whose images lie 13.8 Å apart, and corrected them likewise. That changed their energies by −0.02 eV at +1, −0.06 eV at 0 and −0.07 eV at −1. The results include those changes, while the structures, the relaxation that follows a capture and any other state's energy are the first cell's. Counting from the valence-band top, the first cell alone gave (0/−1) at 0.67 eV.", "No positive state was found to be stable in the gap (though the crossing (+1/0) lies only 0.09 eV inside the valence band).", "At a charge of −1, it has 1 S at 1.67 Å, and one S atom has moved 1.0 Å away from it. At a charge of 0, with one unpaired electron and 50% of the atoms' spin on one S, it has 1 S at 1.66 Å, and one S atom has moved 1.0 Å away from it.", "From its element at 0 K, whatever else that would form, it costs 1.03 eV less.", "At a charge of 0 the defect can capture an electron from the conduction-band bottom, which frees 0.81 eV. The atoms then move, by 1.6 amu^½ Å in mass-weighted distance, and give 0.10 eV to phonons, so the emission peaks at 0.71 eV. By the forces that set off that motion, the phonons' mean energy is 30 meV, and so the Huang–Rhys factor is 3.4. That makes the band 0.13 eV wide at half its height in the cold, and 0.18 eV at 300 K. The two states' parabolas cross 1.2 eV up, which is the classical barrier to capture without light. Any error in HSE06's gap passes into these energies. Stiff modes rule the phonons' mean energy, so the Huang–Rhys factor is a lower bound. In our tests in GaN, this method's emission peaks were 0.15 to 0.9 eV too low.", "At a charge of +1 at least one starting structure didn't settle, or rearranged the whole cell, and is left out.", "With the Fermi level at the valence-band top, the formation energy is 9.78 eV at a charge of −3. By these runs that charge is never stable, and in a larger cell the defect may not keep it.", "The functionals r²SCAN+rVV10, HSE06 and DD-RSH-CAM agree that this defect can turn negative (an acceptor level), and that it is stable at a charge of 0 and −1. A level counts here however deep it is, and needn't dope the crystal. The one level that can be compared is (0/−1): r²SCAN+rVV10, HSE06 and DD-RSH-CAM put it 45%, 52% and 51% of the way up their gaps, and differ by 7% of the gap. These results aren't independent: each hybrid starts from r²SCAN+rVV10's structures and spins and tries no other charge, and r²SCAN+rVV10 takes HSE06's band edges.", "Across a series of dopants between the atoms in this crystal, r²SCAN+rVV10 and HSE06 mostly agree on the trend of the levels that both give as values. Among 18 dopants, 64 pairs of those levels have the same charges and lie at least 5% of the gap apart in some functional, and both put 55 of these pairs in the same order. That leaves out any level that one of them doesn't settle, on which they may agree less. On whether a dopant can turn positive, negative, both or neither anywhere in the gap, they agree for 22 of the 23 whose stable charges both give. DD-RSH-CAM has too few of those levels to be compared.", "The remaining notes are on the crystal's structure and ground state.", "At its size, the gap in r²SCAN+rVV10 is typically 20 to 40% too narrow, by our tests, and can be under half the real one."]}, "run_times": {"this_property": ["Our DFT code, r²SCAN single point, 2 runs (6 atoms): 4 s (98 k-points) and 9 s (432 k-points) on 4 vCPUs (Intel Xeon).", "Our DFT code, r²SCAN single point with band energies, 4 runs (6 atoms): from 7 s (98 k-points, bands at 8 k-points) to 11 s (98 k-points, bands at 79 k-points) on 4 vCPUs (Intel Xeon), summing to 34 s.", "Our DFT code, HSE06 single point with band energies (6 atoms, 243 k-points, bands at 4 k-points): 47 s on 16 vCPUs (Intel Xeon).", "Our DFT code, r²SCAN DFPT Γ-point phonons, permittivity and Born charges with their ground state (6 atoms, 243 k-points, further k-points of its own for the field's response): 12 s on 16 vCPUs (Intel Xeon).", "pydefect, finite-size charge corrections, 24 runs: 2 to 3 s each on 4 vCPUs (AMD EPYC), summing to 53 s.", "Its runs, timed or not, include those on the perfect crystal, and any on an element, but not those behind its hull of competing phases."]}}